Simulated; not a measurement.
{"formula": "Sr6In5Sn", "space_group": "Cmmm", "property": "Bader charges", "method": {"name": "r²SCAN, with Bader's analysis of the density", "program": "our DFT code", "known_error": "In our tests on over 100 crystals, our DFT code's and VASP's mean charges of an element differed by 0.01 e in the median, and by about 0.3 e at most, in perchlorates, where our DFT code's match a calculation with all the electrons."}, "notes": ["Sites are numbered by element in the order of the structure's list, and are given only where an element's atoms differ by 0.05 e or more.", "A Bader charge is not an oxidation state: in a salt it's usually smaller, and in an alloy it also counts how the atoms share the space.", "Our own script averages the atoms' charges, and gives any maximum of the density on a bond between two like atoms of a non-metal or metalloid to those atoms.", "Electrons between the atoms, as in an electride, count as an atom's unless the density has a maximum there.", "The values leave out spin–orbit coupling."], "values": {"mean_charges_e": {"Sr": 1.28, "In": -1.2, "Sn": -1.7}, "charges_of_unlike_sites_e": {"In1": -1.22, "In2": -1.23, "In3": -1.16}, "mean_basin_volumes_Å3": {"Sr": 21.8, "In": 44.0, "Sn": 48.9}}, "structure": {"cell": {"a": 5.766, "b": 17.426, "c": 7.956}, "sites": [["Sr", "4k", 0, 0, 0.2557], ["Sr", "8n", 0, 0.3365, 0.2507], ["In", "2b", 0.5, 0, 0], ["In", "4i", 0, 0.1692, 0], ["In", "4j", 0, 0.177, 0.5], ["Sn", "2c", 0.5, 0, 0.5]], "relaxed_in": "r²SCAN", "starting_structure": "a calculated one from the Alexandria database"}, "ground_state": {"method": "r²SCAN", "program": "our DFT code", "energy_above_hull_meV_per_atom": 62, "magnetic_order": "none"}, "run_times": {"this_property": ["Our DFT code, r²SCAN single point with Bader charges (12 atoms, 216 k-points): 14 s on 16 vCPUs (AMD EPYC)."]}}